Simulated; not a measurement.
{"formula": "Ge", "space_group": "Fd-3m", "property": "point defect", "of": {"defect": "Al on Ge's site"}, "method": {"name": "r²SCAN supercell at one k-point, searched from several starting structures in PBEsol, corrected for its size, and set against HSE06's band edges, with the energies of the states that are stable or nearly so from a larger supercell of 128 atoms", "program": "VASP 6.6.1, with our DFT code for the band edges and the permittivity, and pydefect 0.10.1 for the correction", "known_error": "Twenty-four acceptors' levels were 0.26 eV from measured ones on average, and mostly too deep; formation energies were 0.5 eV off for Schottky and Frenkel pairs, nearly all in halides, and a like calculation of neutral oxygen vacancies was 0.8 eV off; those tests had no larger supercell, with which 21 acceptors' error fell from 0.22 to 0.16 eV. This method failed a later check on impurities in Ge, which was that check's only host with a gap under 1 eV. It missed 7 of 21 measured levels, and we allowed at most a fifth. With each missed one put at a band edge, it was off by 24% of the gap on average, and a guess of mid-gap by 23%. That leaves out 9 more, which it hadn't settled or hadn't been run for."}, "notes": ["Only the nearest neighbours are listed, so longer bonds may be left out."], "caution": "The crystal's structure or ground state is in some doubt; see the notes after the results.", "structure": {"origin_choice": 2, "cell": {"a": 5.673}, "sites": [["Ge", "8a", 0.125, 0.125, 0.125]], "relaxed_in": "r²SCAN", "starting_structure": "a measured one from the Crystallography Open Database"}, "values": {"host_band_gap_eV": 0.77, "stable_charges": [0, -1], "transition_levels": [{"charges": "0/-1", "above_valence_band_eV": 0.01, "below_conduction_band_eV": 0.75, "kind": "shallow acceptor"}], "formation_energy_with_fermi_level_at_valence_band_top_eV": {"0": 0.32, "-1": 0.34}, "formation_energy_with_fermi_level_in_mid_gap_eV": -0.05, "growth_for_these_energies": {"favours_the_defect": "most", "chemical_potentials_from_elements_at_0_K_eV": {"Al": 0.0, "Ge": 0.0}, "in_equilibrium_with": ["elemental Al"]}}, "measured": ["Measured on Ge (Fd-3m): defect level above the valence band 0.01 eV (for Al, acceptor, substitutional).", "Measured on Ge (Fd-3m): defect level above the valence band 10.8 meV (single crystal, for Al, acceptor).", "Measured on Ge (diamond, Fd-3m): defect level above the valence band 0.0102 eV (for Al, acceptor, substitutional).", "Measured on Ge (Fd-3m): defect level above the valence band 0.0102 eV (for Al, acceptor, ionization energy).", "Measured on Ge (diamond, Fd-3m): defect level above the valence band 0.0102 eV (for Al, acceptor)."], "ground_state": {"method": "r²SCAN", "program": "our DFT code", "energy_above_hull_meV_per_atom": 0, "magnetic_order": "none"}, "notes_on_the_results": {"notes": ["Charges from +1 to −1 were calculated, in a supercell of 54 atoms whose images lie 12.0 Å apart. There, at one mean-value k-point, away from Γ, VASP relaxed six defect structures with PBEsol, and then, with r²SCAN, the best at each charge that the defect held. A relaxation stops, often at its first step in the second functional, once it is predicted to gain under 4 meV more in the first or 8 meV in the second, and that gain is counted. One that runs out of steps may have up to 50 meV left. The size correction (after Kumagai and Oba) uses a static permittivity of 17.5. Across a direct gap of only 0.37 eV that permittivity may be too large, and so the correction too small.", "Aligned by the mean electrostatic potential, HSE06's valence-band top lies 0.12 eV below r²SCAN's, and its conduction-band bottom 0.24 eV above r²SCAN's, whose gap is 0.41 eV with the supercell's settings. Unless it is said below, a deep level stays put while those edges move, so its depth changes by that edge's shift.", "With r²SCAN, VASP also relaxed the states that are stable or nearly so in a larger supercell, of 128 atoms whose images lie 16.0 Å apart, and corrected them likewise. That changed their energies by −0.02 eV at −1. The results include those changes, while the structures and any other state's energy are the first cell's. Counting from the valence-band top, the first cell alone gave (0/−1) shallow, about 0.012 eV from the valence-band top by a hydrogen-like model.", "The level (0/−1) is shallow: no deeper state of its hole was found by a search that began in PBEsol, and a hydrogen-like model with a calculated band mass of 0.27 free-electron masses binds it by roughly 0.012 eV.", "At a charge of −1, it has 4 Ge at 2.43 Å, where Ge had 4 Ge at 2.46 Å.", "These energies put the crystal 1 meV per atom above its competing phases of other formulas, which is within the functional's error, so it is taken as level with them, which narrows the chemical potentials' range or fixes them.", "With the Fermi level less than 0.43 eV below the conduction-band bottom its energy is below zero, so it would form until it had pushed the Fermi level back.", "The remaining notes are on the crystal's structure and ground state.", "In r²SCAN, a gap as narrow as this crystal's is often half the real one, or less."]}, "run_times": {"this_property": ["Our DFT code, r²SCAN single point (2 atoms, 6×6×6 k-mesh): 4 s on 4 vCPUs (Intel Xeon).", "Our DFT code, HSE06 single point with band energies (2 atoms, 7×7×7 k-mesh, bands at 3 k-points): 10 s on 16 vCPUs (AMD EPYC).", "Our DFT code, r²SCAN single point with band energies (2 atoms, 7×7×7 k-mesh, bands at 4 k-points): 5 s on 4 vCPUs (Intel Xeon).", "Our DFT code, r²SCAN DFPT Γ-point phonons, permittivity and Born charges with their ground state (2 atoms, 9×9×9 k-mesh, 9×9×9 k-mesh for the density and further k-points of its own for the field's response): 20 s on 4 vCPUs (Intel Xeon).", "pydefect, finite-size charge corrections, 6 runs: 2 to 3 s each on 4 vCPUs (AMD EPYC), summing to 17 s.", "Its runs, timed or not, include those on the perfect crystal, and any on an element, but not those behind its hull of competing phases."]}}